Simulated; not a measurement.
{"formula": "Ni3VSe3S", "space_group": "R3m", "property": "plasma frequency and Fermi velocity", "method": {"name": "r²SCAN", "program": "The DFT code and BoltzTraP2 26.3.1", "known_error": "In our tests on 28 metals, its plasma frequencies missed the measured ones by 13% in the median and were mostly too high, most of all in the magnets Fe and FeSn, at 1.7 and 2.6 times the measured."}, "notes": ["BoltzTraP2 interpolated the bands from 2613 irreducible k-points. The sums over the Fermi surface are at 300 K, without spin–orbit coupling. The plasma frequency is Drude's, unscreened. All electrons are taken to have one mean free path λ, which isn't calculated. Correlations that make electrons heavier are left out.", "These are the figures of the magnetic order that is given, and can change much with that order.", "The remaining notes are on the crystal's structure and ground state.", "Without a U, r²SCAN can turn an insulating sulfide or selenide with moments into a metal, as r²SCAN did GaV₄S₈ in our tests, though most such metals had no gap in HSE06 either.", "r²SCAN can give a metal moments that are too large, or that the real one lacks, and can choose the wrong order."], "structure": {"cell": {"a": 7.578, "c": 9.413}, "sites": [["Ni", "9b", 0.1626, 0.8374, 0], ["V", "3a", 0, 0, 0.1703], ["Se", "9b", 0.1685, 0.8315, 0.2509], ["S", "3a", 0, 0, 0.9364]], "relaxed_in": "r²SCAN", "starting_structure": "a calculated one from the Open Quantum Materials Database"}, "values": {"plasma_frequency_eV": 1.38, "rms_fermi_velocity_1e5_m_per_s": 2.11, "resistivity_times_mean_free_path_1e-16_ohm_m2": 60.4, "lowest_plasma_frequency_eV": 1.33, "highest_plasma_frequency_eV": 1.4, "resistivity_times_mean_free_path_along_best_axis_1e-16_ohm_m2": 59.1, "resistivity_times_mean_free_path_along_worst_axis_1e-16_ohm_m2": 63.4, "spin_polarisation_of_current_percent": -52}, "ground_state": {"method": "r²SCAN", "program": "dft", "energy_above_hull_meV_per_atom": 18, "magnetic_order": "ferromagnetic"}, "notes_on_the_results": {"notes": ["The plasma frequency is 1.40 eV in the ab plane and 1.33 along c, with a root mean square of 1.38.", "The resistivity times λ is 59.1 × 10⁻¹⁶ Ω m² in the ab plane and 63.4 along c, with a harmonic mean of 60.4.", "The mean plasma frequency is 0.67 eV for the majority spin and 1.20 eV for the minority spin, which add in squares. In these sums the two spins have 0.06 and 0.26 states per eV and atom, with root-mean-square velocities of 2.36 and 2.05 × 10⁵ m/s. With one relaxation time, the current's spin polarisation is 52%, in favour of the minority spin."]}, "run_times": {"this_property": ["r²SCAN single point with band energies, 13 runs (8 atoms, 864 k-points, spin-polarised): from 21 s (bands at 58 k-points) to 57 s (bands at 320 k-points) on 16 vCPUs (AMD EPYC), summing to 9.3 min.", "BoltzTraP2, band interpolation and Boltzmann transport, 5 runs (8 atoms, 9 bands): from 4 s (144 irreducible k-points) to 51 s (2,613 irreducible k-points) on 4 vCPUs (AMD EPYC), summing to 75 s.", "Together these used 2.6 vCPU-hours."]}}